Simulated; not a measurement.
{"formula": "La5Zn2Bi", "space_group": "I4/mcm", "property": "magnetic ground state among collinear orders", "method": {"name": "r²SCAN", "program": "dft", "known_error": "On metals with no moment on V to Ni or in an f shell in our tests, it told rightly whether a magnet has a net moment or is an antiferromagnet in 4 of 7, gave moments to 7 of 18 that have no magnetic order, and made weak magnets' moments several times too large. Its competing phases and elements may have used any of our builds. Put on one zero, their energies agreed within 0.13 meV per atom in nine of ten, but about one magnetic run in fifty ended in another state."}, "notes": ["The moments are spins alone, and a site's is that within a sphere whose radius is about 0.4 of its atom's shortest bond.", "A label such as La1 counts that element's sites, in the structure's order.", "The values with spin–orbit coupling rest on a further run, with no atom moved and the spins started along c. All the others leave it out."], "caution": "Some of these results are doubtful; see the notes after them.", "structure": {"cell": {"a": 8.717, "c": 13.255}, "sites": [["La", "4c", 0, 0, 0], ["La", "16l", 0.153, 0.653, 0.1424], ["Zn", "8h", 0.3567, 0.8567, 0], ["Bi", "4a", 0, 0, 0.25]], "relaxed_in": "r²SCAN", "starting_structure": "a calculated one from the Alexandria database"}, "values": {"magnetic_order": "ferromagnetic", "kind_of_order_is_decided_in_this_method": true, "net_moment_μB_per_formula_unit": 0.6, "magnetisation_T": 0.028, "site_moments_μB": {"La1": 0.17, "Zn": 0.06}, "spin_polarisation_at_fermi_level_percent": -19, "with_spin_orbit": {"sizes_of_spin_moments_μB": {"La": {"from": 0.02, "to": 0.17}}, "net_spin_moment_μB_per_formula_unit": 0.61}, "without_it_on_the_same_k_points": {"sizes_of_spin_moments_μB": {"La": {"from": 0.02, "to": 0.17}}, "net_spin_moment_μB_per_formula_unit": 0.62}, "list_of_orders": [{"order": "parallel spins", "energy_meV_per_magnetic_atom": 0}, {"order": "no moments", "energy_meV_per_magnetic_atom": 20}]}, "ground_state": {"method": "r²SCAN", "program": "dft", "energy_above_hull_meV_per_atom": 20}, "notes_on_the_results": {"notes": ["By their coarse meshes of k-points, the list's energies can be several meV off.", "The polarisation is averaged over about 0.1 eV, and is negative since it favours the minority spin.", "DFT often gives a metal weak moments that the real one lacks, so this one's may not be real.", "This is the lowest state found from eight collinear starts. The list's distances and energies, per magnetic atom, are from rougher runs with fewer k-points, on the structure relaxed from parallel spins. With the two compared states relaxed and with the full k-points, the best other state lies 20 meV per magnetic atom higher. Most of the moment lies outside the spheres of the atoms that count as magnetic, so these energies aren't couplings between those atoms' spins. The atoms that count as magnetic here are 1/5 of the La."]}}